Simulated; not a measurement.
{"formula": "Sc3Fe2Ge4", "space_group": "P-1", "property": "Bader charges", "method": {"name": "r²SCAN, with Bader's analysis of the density", "program": "our DFT code", "known_error": "In our tests on over 100 crystals, our DFT code's and VASP's mean charges of an element differed by 0.01 e in the median, and by about 0.3 e at most, in perchlorates, where our DFT code's match a calculation with all the electrons."}, "notes": ["A Bader charge is not an oxidation state: in a salt it's usually smaller, and in an alloy it also counts how the atoms share the space.", "Our own script averages the atoms' charges, and gives any maximum of the density on a bond between two like atoms of a non-metal or metalloid to those atoms.", "Electrons between the atoms, as in an electride, count as an atom's unless the density has a maximum there.", "The remaining notes are on the crystal's structure and ground state.", "r²SCAN puts the magnetic metals Cr, Fe and Co too low in energy beside many of their compounds, so one that has been made can seem unstable, most of all where that element is among its competing phases.", "r²SCAN can give a metal moments that are too large, or that the real one lacks, and can choose the wrong order."], "caution": "The crystal's structure or ground state is in some doubt; see the notes after the results.", "structure": {"cell": {"a": 3.947, "b": 5.659, "c": 7.779, "alpha": 108.16, "beta": 90.46, "gamma": 109.4}, "sites": [["Sc", "1a", 0, 0, 0], ["Sc", "2i", 0.3674, 0.7482, 0.305], ["Fe", "2i", 0.3365, 0.6037, 0.6183], ["Ge", "2i", 0.0568, 0.1502, 0.3914], ["Ge", "2i", 0.2996, 0.5901, 0.9248]], "relaxed_in": "r²SCAN", "starting_structure": "a calculated one from the Alexandria database"}, "values": {"mean_charges_e": {"Sc": 1.53, "Fe": -0.07, "Ge": -1.11}, "mean_basin_volumes_Å3": {"Sc": 11.6, "Fe": 13.8, "Ge": 23.0}}, "ground_state": {"method": "r²SCAN", "program": "our DFT code", "energy_above_hull_meV_per_atom": 42, "magnetic_order": "antiferromagnetic"}, "notes_on_the_results": {"notes": ["The remaining notes are on the crystal's structure and ground state.", "The crystal's relaxation began in space group C2/m with 9 atoms in the primitive cell, and didn't keep that symmetry.", "Against the structure on which the magnetic orders were first compared, the lowest one's relaxation strains the crystal by up to 2.8% and shifts atoms by up to 0.14 Å."]}, "run_times": {"this_property": ["Our DFT code, r²SCAN single point with Bader charges (18 atoms, 324 k-points, spin-polarised): 2.9 min on 16 vCPUs (AMD EPYC)."]}}